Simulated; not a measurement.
{"series": "Core levels after adsorption of Hf(NMe2)4 on β-Si₃N₄(0001)", "what_changes": "how the surface is ended", "about": "These values are gathered from the members' own records, and the series may have further members that aren't given here. A pair of members is compared in the methods that have both. The methods disagree on it if two put it in opposite orders, each by more than any stated margin, and it's otherwise too close to tell if one is within that margin. Signs are counted likewise. A percentage is null where the mean size is within the margin. Agreement between methods doesn't show that they're right.", "quantities": [{"quantity": "Hf 4f7/2 binding energy from the clean face's vacuum level, in eV", "methods_and_checks": ["Plane-wave PAW DFT in VASP 6.6.1, as the difference of total energies with and without a core hole, corrected on a surface for the hole's periodic images. Each functional takes the same structure, which r²SCAN+rVV10 in our DFT code relaxed, mostly from a learned potential's proposal. Each element's binding energies are tied to one measured line, so the functionals' agreement on their size shows little, and it's their changes between members that test them. The runs have a frozen core, and on our test molecules r²SCAN's 2p shifts of Al, Si, P and S were on average 6 to 7% larger than all-electron PySCF's, by up to 0.6 eV, and some metals' were off by as large a share or more. A small shift whose initial- and final-state parts nearly cancel can be off by a larger one. A member with unlike atoms of an element gives the sort that its note names. Unless the quantity names an element, that atom can be of another element from one member to the next, as the one that binds comes first. Outside metals each face has its own zero, its vacuum level, so a change of binding energy between faces includes that of their potentials, and spectra wouldn't show it as it stands. Members can differ in their site and coverage, and their own records have the known errors."], "members": [{"member": "bare β-Si₃N₄(0001)", "note": "4f7/2 of Hf in Hf(NMe2)4, bonded to 4 N, and to 3 N of the surface; its own record has a doubt; its sort is unchecked against measurements. Its energy was slow to settle, probably as electrons drifted into a level that the hole pulls down, so every functional's value may include some or all of that transfer.", "r²SCAN": 22.11, "HSE06": 22.12, "PBEsol": 21.74}, {"member": "β-Si₃N₄(0001) with 6.0 NH₂ and 6.0 NH per nm²", "note": "4f7/2 of Hf in Hf(NMe2)4 (which has no bond to the surface), bonded to 4 N; its sort is unchecked against measurements", "r²SCAN": 19.61, "HSE06": 19.6, "PBEsol": 19.3}], "agreement": {"margin": 0.1, "all methods": {"on_each_member's_sign": {"agree": 2, "disagree": 0}, "on_each_pair's_order": {"agree": 1, "disagree": 0}}, "HSE06 against r²SCAN": {"on_each_member's_sign": {"agree": 2, "disagree": 0}, "on_each_pair's_order": {"agree": 1, "disagree": 0}, "mean_difference": 0.0, "mean_absolute_difference_as_percent_of_the_mean_size": 0.0, "mean_absolute_difference_in_changes_between_members_as_percent_of_their_mean_size": 0.8}, "PBEsol against r²SCAN": {"on_each_member's_sign": {"agree": 2, "disagree": 0}, "on_each_pair's_order": {"agree": 1, "disagree": 0}, "mean_difference": -0.34, "mean_absolute_difference_as_percent_of_the_mean_size": 1.6, "mean_absolute_difference_in_changes_between_members_as_percent_of_their_mean_size": 2.4}}}, {"quantity": "shift from free Hf(NMe2)4's Hf bonded to 4 N, in eV", "methods_and_checks": ["Plane-wave PAW DFT in VASP 6.6.1, as the difference of total energies with and without a core hole, corrected on a surface for the hole's periodic images. Each functional takes the same structure, which r²SCAN+rVV10 in our DFT code relaxed, mostly from a learned potential's proposal. Each element's binding energies are tied to one measured line, so the functionals' agreement on their size shows little, and it's their changes between members that test them. The runs have a frozen core, and on our test molecules r²SCAN's 2p shifts of Al, Si, P and S were on average 6 to 7% larger than all-electron PySCF's, by up to 0.6 eV, and some metals' were off by as large a share or more. A small shift whose initial- and final-state parts nearly cancel can be off by a larger one. A member with unlike atoms of an element gives the sort that its note names. Unless the quantity names an element, that atom can be of another element from one member to the next, as the one that binds comes first. Outside metals each face has its own zero, its vacuum level, so a change of binding energy between faces includes that of their potentials, and spectra wouldn't show it as it stands. Members can differ in their site and coverage, and their own records have the known errors."], "members": [{"member": "bare β-Si₃N₄(0001)", "note": "4f7/2 of Hf in Hf(NMe2)4, bonded to 4 N, and to 3 N of the surface; counted from free Hf(NMe2)4's Hf bonded to 4 N; its own record has a doubt; its sort is unchecked against measurements. Its energy was slow to settle, probably as electrons drifted into a level that the hole pulls down, so every functional's value may include some or all of that transfer.", "r²SCAN": 1.91, "HSE06": 1.94, "PBEsol": 1.82}, {"member": "β-Si₃N₄(0001) with 6.0 NH₂ and 6.0 NH per nm²", "note": "4f7/2 of Hf in Hf(NMe2)4 (which has no bond to the surface), bonded to 4 N; counted from free Hf(NMe2)4's Hf bonded to 4 N; its sort is unchecked against measurements", "r²SCAN": -0.59, "HSE06": -0.59, "PBEsol": -0.62}], "agreement": {"margin": 0.1, "all methods": {"on_each_member's_sign": {"agree": 2, "disagree": 0}, "on_each_pair's_order": {"agree": 1, "disagree": 0}}, "HSE06 against r²SCAN": {"on_each_member's_sign": {"agree": 2, "disagree": 0}, "on_each_pair's_order": {"agree": 1, "disagree": 0}, "mean_difference": 0.015, "mean_absolute_difference_as_percent_of_the_mean_size": 1.2, "mean_absolute_difference_in_changes_between_members_as_percent_of_their_mean_size": 1.2}, "PBEsol against r²SCAN": {"on_each_member's_sign": {"agree": 2, "disagree": 0}, "on_each_pair's_order": {"agree": 1, "disagree": 0}, "mean_difference": -0.06, "mean_absolute_difference_as_percent_of_the_mean_size": 4.8, "mean_absolute_difference_in_changes_between_members_as_percent_of_their_mean_size": 2.4}}}, {"quantity": "N 1s binding energy from the clean face's vacuum level, in eV", "methods_and_checks": ["Plane-wave PAW DFT in VASP 6.6.1, as the difference of total energies with and without a core hole, corrected on a surface for the hole's periodic images. Each functional takes the same structure, which r²SCAN+rVV10 in our DFT code relaxed, mostly from a learned potential's proposal. Each element's binding energies are tied to one measured line, so the functionals' agreement on their size shows little, and it's their changes between members that test them. The runs have a frozen core, and on our test molecules r²SCAN's 2p shifts of Al, Si, P and S were on average 6 to 7% larger than all-electron PySCF's, by up to 0.6 eV, and some metals' were off by as large a share or more. A small shift whose initial- and final-state parts nearly cancel can be off by a larger one. A member with unlike atoms of an element gives the sort that its note names. Unless the quantity names an element, that atom can be of another element from one member to the next, as the one that binds comes first. Outside metals each face has its own zero, its vacuum level, so a change of binding energy between faces includes that of their potentials, and spectra wouldn't show it as it stands. Members can differ in their site and coverage, and their own records have the known errors."], "members": [{"member": "bare β-Si₃N₄(0001)", "note": "1s of N in Hf(NMe2)4, bonded to 2 C and Hf, and to Si of the surface; its own record has a doubt; its sort is unchecked against measurements", "r²SCAN": 404.65, "HSE06": 404.71, "PBEsol": 404.8}, {"member": "β-Si₃N₄(0001) with 6.0 NH₂ and 6.0 NH per nm²", "note": "1s of N in Hf(NMe2)4 (which has no bond to the surface), bonded to 2 C and Hf; its sort is unchecked against measurements", "r²SCAN": 402.26, "HSE06": 402.31, "PBEsol": 402.41}], "agreement": {"margin": 0.1, "all methods": {"on_each_member's_sign": {"agree": 2, "disagree": 0}, "on_each_pair's_order": {"agree": 1, "disagree": 0}}, "HSE06 against r²SCAN": {"on_each_member's_sign": {"agree": 2, "disagree": 0}, "on_each_pair's_order": {"agree": 1, "disagree": 0}, "mean_difference": 0.055, "mean_absolute_difference_as_percent_of_the_mean_size": 0.0, "mean_absolute_difference_in_changes_between_members_as_percent_of_their_mean_size": 0.4}, "PBEsol against r²SCAN": {"on_each_member's_sign": {"agree": 2, "disagree": 0}, "on_each_pair's_order": {"agree": 1, "disagree": 0}, "mean_difference": 0.15, "mean_absolute_difference_as_percent_of_the_mean_size": 0.0, "mean_absolute_difference_in_changes_between_members_as_percent_of_their_mean_size": 0.0}}}, {"quantity": "shift from free Hf(NMe2)4's N bonded to 2 C and Hf, in eV", "methods_and_checks": ["Plane-wave PAW DFT in VASP 6.6.1, as the difference of total energies with and without a core hole, corrected on a surface for the hole's periodic images. Each functional takes the same structure, which r²SCAN+rVV10 in our DFT code relaxed, mostly from a learned potential's proposal. Each element's binding energies are tied to one measured line, so the functionals' agreement on their size shows little, and it's their changes between members that test them. The runs have a frozen core, and on our test molecules r²SCAN's 2p shifts of Al, Si, P and S were on average 6 to 7% larger than all-electron PySCF's, by up to 0.6 eV, and some metals' were off by as large a share or more. A small shift whose initial- and final-state parts nearly cancel can be off by a larger one. A member with unlike atoms of an element gives the sort that its note names. Unless the quantity names an element, that atom can be of another element from one member to the next, as the one that binds comes first. Outside metals each face has its own zero, its vacuum level, so a change of binding energy between faces includes that of their potentials, and spectra wouldn't show it as it stands. Members can differ in their site and coverage, and their own records have the known errors."], "members": [{"member": "bare β-Si₃N₄(0001)", "note": "1s of N in Hf(NMe2)4, bonded to 2 C and Hf, and to Si of the surface; counted from free Hf(NMe2)4's N bonded to 2 C and Hf; its own record has a doubt; its sort is unchecked against measurements", "r²SCAN": 1.69, "HSE06": 1.71, "PBEsol": 1.67}, {"member": "β-Si₃N₄(0001) with 6.0 NH₂ and 6.0 NH per nm²", "note": "1s of N in Hf(NMe2)4 (which has no bond to the surface), bonded to 2 C and Hf; counted from free Hf(NMe2)4's N bonded to 2 C and Hf; its sort is unchecked against measurements", "r²SCAN": -0.7, "HSE06": -0.69, "PBEsol": -0.72}], "agreement": {"margin": 0.1, "all methods": {"on_each_member's_sign": {"agree": 2, "disagree": 0}, "on_each_pair's_order": {"agree": 1, "disagree": 0}}, "HSE06 against r²SCAN": {"on_each_member's_sign": {"agree": 2, "disagree": 0}, "on_each_pair's_order": {"agree": 1, "disagree": 0}, "mean_difference": 0.015, "mean_absolute_difference_as_percent_of_the_mean_size": 1.3, "mean_absolute_difference_in_changes_between_members_as_percent_of_their_mean_size": 0.4}, "PBEsol against r²SCAN": {"on_each_member's_sign": {"agree": 2, "disagree": 0}, "on_each_pair's_order": {"agree": 1, "disagree": 0}, "mean_difference": -0.02, "mean_absolute_difference_as_percent_of_the_mean_size": 1.7, "mean_absolute_difference_in_changes_between_members_as_percent_of_their_mean_size": 0.0}}}, {"quantity": "C 1s binding energy from the clean face's vacuum level, in eV", "methods_and_checks": ["Plane-wave PAW DFT in VASP 6.6.1, as the difference of total energies with and without a core hole, corrected on a surface for the hole's periodic images. Each functional takes the same structure, which r²SCAN+rVV10 in our DFT code relaxed, mostly from a learned potential's proposal. Each element's binding energies are tied to one measured line, so the functionals' agreement on their size shows little, and it's their changes between members that test them. The runs have a frozen core, and on our test molecules r²SCAN's 2p shifts of Al, Si, P and S were on average 6 to 7% larger than all-electron PySCF's, by up to 0.6 eV, and some metals' were off by as large a share or more. A small shift whose initial- and final-state parts nearly cancel can be off by a larger one. A member with unlike atoms of an element gives the sort that its note names. Unless the quantity names an element, that atom can be of another element from one member to the next, as the one that binds comes first. Outside metals each face has its own zero, its vacuum level, so a change of binding energy between faces includes that of their potentials, and spectra wouldn't show it as it stands. Members can differ in their site and coverage, and their own records have the known errors."], "members": [{"member": "bare β-Si₃N₄(0001)", "note": "1s of C in Hf(NMe2)4, bonded to 3 H and N; its own record has a doubt; its sort is unchecked against measurements", "r²SCAN": 291.22, "HSE06": 291.23, "PBEsol": 291.23}, {"member": "β-Si₃N₄(0001) with 6.0 NH₂ and 6.0 NH per nm²", "note": "1s of C in Hf(NMe2)4 (which has no bond to the surface), bonded to 3 H and N; its sort is unchecked against measurements", "r²SCAN": 290.29, "HSE06": 290.32, "PBEsol": 290.24}], "agreement": {"margin": 0.1, "all methods": {"on_each_member's_sign": {"agree": 2, "disagree": 0}, "on_each_pair's_order": {"agree": 1, "disagree": 0}}, "HSE06 against r²SCAN": {"on_each_member's_sign": {"agree": 2, "disagree": 0}, "on_each_pair's_order": {"agree": 1, "disagree": 0}, "mean_difference": 0.02, "mean_absolute_difference_as_percent_of_the_mean_size": 0.0, "mean_absolute_difference_in_changes_between_members_as_percent_of_their_mean_size": 2.2}, "PBEsol against r²SCAN": {"on_each_member's_sign": {"agree": 2, "disagree": 0}, "on_each_pair's_order": {"agree": 1, "disagree": 0}, "mean_difference": -0.02, "mean_absolute_difference_as_percent_of_the_mean_size": 0.0, "mean_absolute_difference_in_changes_between_members_as_percent_of_their_mean_size": 6.5}}}, {"quantity": "shift from free Hf(NMe2)4's C bonded to 3 H and N, in eV", "methods_and_checks": ["Plane-wave PAW DFT in VASP 6.6.1, as the difference of total energies with and without a core hole, corrected on a surface for the hole's periodic images. Each functional takes the same structure, which r²SCAN+rVV10 in our DFT code relaxed, mostly from a learned potential's proposal. Each element's binding energies are tied to one measured line, so the functionals' agreement on their size shows little, and it's their changes between members that test them. The runs have a frozen core, and on our test molecules r²SCAN's 2p shifts of Al, Si, P and S were on average 6 to 7% larger than all-electron PySCF's, by up to 0.6 eV, and some metals' were off by as large a share or more. A small shift whose initial- and final-state parts nearly cancel can be off by a larger one. A member with unlike atoms of an element gives the sort that its note names. Unless the quantity names an element, that atom can be of another element from one member to the next, as the one that binds comes first. Outside metals each face has its own zero, its vacuum level, so a change of binding energy between faces includes that of their potentials, and spectra wouldn't show it as it stands. Members can differ in their site and coverage, and their own records have the known errors."], "members": [{"member": "bare β-Si₃N₄(0001)", "note": "1s of C in Hf(NMe2)4, bonded to 3 H and N; counted from free Hf(NMe2)4's C bonded to 3 H and N (the mean of 8 such atoms, at 290.92 eV in r²SCAN, which lie from 290.85 to 290.98); its own record has a doubt; its sort is unchecked against measurements", "r²SCAN": 0.31, "HSE06": 0.29, "PBEsol": 0.34}, {"member": "β-Si₃N₄(0001) with 6.0 NH₂ and 6.0 NH per nm²", "note": "1s of C in Hf(NMe2)4 (which has no bond to the surface), bonded to 3 H and N; counted from free Hf(NMe2)4's C bonded to 3 H and N (the mean of 8 such atoms, at 290.92 eV in r²SCAN, which lie from 290.85 to 290.98); its sort is unchecked against measurements", "r²SCAN": -0.62, "HSE06": -0.62, "PBEsol": -0.65}], "agreement": {"margin": 0.1, "all methods": {"on_each_member's_sign": {"agree": 2, "disagree": 0}, "on_each_pair's_order": {"agree": 1, "disagree": 0}}, "HSE06 against r²SCAN": {"on_each_member's_sign": {"agree": 2, "disagree": 0}, "on_each_pair's_order": {"agree": 1, "disagree": 0}, "mean_difference": -0.01, "mean_absolute_difference_as_percent_of_the_mean_size": 2.2, "mean_absolute_difference_in_changes_between_members_as_percent_of_their_mean_size": 2.2}, "PBEsol against r²SCAN": {"on_each_member's_sign": {"agree": 2, "disagree": 0}, "on_each_pair's_order": {"agree": 1, "disagree": 0}, "mean_difference": 0.0, "mean_absolute_difference_as_percent_of_the_mean_size": 6.5, "mean_absolute_difference_in_changes_between_members_as_percent_of_their_mean_size": 6.5}}}]}